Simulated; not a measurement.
{"film": "silicon-rich hydrogenated amorphous silicon nitride (SiN:H) with 13% H", "gas": "HCl", "bond": "Si–N", "reaction": "Si–N + HCl → Si–Cl + H–N", "method": "Plane-wave PAW DFT in VASP 6.6.1, at Γ, in fixed periodic cells with one molecule and no spin. The learned potential PET-MAD, with D3(BJ), proposed paths from each bond's roomiest sides, chose the bonds that DFT repeats, and chose the optimiser's steps. r²SCAN+rVV10 converged every minimum and saddle on its own forces at 400 eV, and relaxed down both sides of each saddle. Vibrations, and the energies that an outcome or a doubt quotes, are also at those settings. The other energies are single points at those structures, at 600 eV and with harder PAW datasets for most non-metals, in r²SCAN+rVV10, r²SCAN, rev-vdW-DF2 and PBE0-D3(BJ), of which the last three may prefer other structures. The top and the products were also tried as a triplet and with opposed spins, in r²SCAN+rVV10.", "cells": "The film is modelled by 5 periodic cells, with no surface, which were chosen from 12 for a low energy and a wide gap. Each was built from chosen groups, with no dangling bond, by Wooten, Winer and Weaire's bond switching on our own rough springs, at a chosen 2.6 g/cm³, so its chemistry is assumed, and a deposited film has more defects. The learned potential PET-MAD-S 1.6 then relaxed each, with or without a brief anneal, and kept whichever of 50 or more local disturbances lowered it, and r²SCAN+rVV10 relaxed it to zero stress. This record uses 3 of them, with their atoms relaxed again in VASP.", "atoms_in_a_cell": {"Si": 52, "N": 56, "H": 16}, "check_against_measurements": "These reactions missed our check against the literature, which is thin, and covers only H₂O and H₂ at Si–O, Ge–O, Si–Si and Si–N. With zero-point energies, r²SCAN+rVV10's lowest energies of reaction were 0.5 to 1.6 eV under four measured enthalpies, in silica, a sodium silicate and amorphous silicon, with one sign right. That mean error of 1.1 eV, or 530% of their size, misses both our first mark of 35% and the looser 0.3 eV that replaced it. Looking afterwards, we found each measured value between our lowest and typical ones, so these quickly made cells' most strained bonds are probably weaker than those that such measurements see. Only two of three measured orders were right, as H₂ came out harder to free from silicon than from its nitride. Two barriers met their mark of 25% on average, which says little: H₂'s release from silicon was 36% too high, and SiO₂'s typical barrier for H₂O matched a value that a model only extrapolates from the growth of cracks.", "known_errors": "In 14 such reactions of small molecules, all four functionals put the top too low against CCSD(T), by 0.16 to 0.23 eV on average (12 to 18%). So their agreement doesn't bound the error, and a rate may be 10³ to 10⁴ times too high at 25 °C, though tunnelling would raise the true one. Their energies of reaction were 0.03 to 0.05 eV off (4 to 8%). At 26 bonds in films, none of them a sulphide or selenide, our second DFT code agreed in r²SCAN+rVV10 to about 0.01 eV (1 to 2%). So did a 2×2×2 mesh, but for In₂O₃ and silicon's Si–Si, where it was 0.05 to 0.08 eV higher (3 to 13%). The search can miss the molecule's lowest pose near a bond, which leaves a barrier too low. The rest is by the learned potential. In a cell twice as wide, tops moved by 0.05 eV on average (3%) and products by 0.08 eV (13%), mostly down. The choice of random bonds leaves a typical value unsure by about 0.2 eV (11% of a top, and 27% of an energy of reaction), and a lowest value depends on these cells' few most strained bonds. In eight cases of silicon's compounds with no metal, a search with twice the effort moved no lowest or median top or energy of reaction by over 0.07 eV (7% of their mean size).", "definitions": "The molecule H–Y splits across one of the film's bonds M–X, to give M–Y and X–H. Here M is Si, X is N, and Y is the molecule's Cl. Energies over the free gas include the strain of making room in a cell of fixed volume, which a surface would spare, and which can outweigh the bonds' own energies in a dense film or for a large molecule. The molecule reacts alone, inside the film. A second molecule, a surface, a charge or a radical can lower the barrier greatly. Other reactions, as where H goes to an atom that isn't bonded to M, weren't searched, and may be easier or end lower. These products too may lie lower once they have moved further apart. The top is the path's highest saddle, and the barrier counts from the lowest minimum found before it, which is usually the intact molecule near the bond or bound to M. Its way through the film to that minimum isn't included, and may be the slower step. The potential also proposed other forms of the molecule and of the products near the path's two ends, and the ways between those and the path weren't followed. The energy of reaction is that of the products' lowest form found. Where the film relaxed lower once the gas was taken away, energies count from that. Rates are for one bond, by harmonic transition-state theory, with no tunnelling or back reaction. Only the molecule, M, X and X's own H vibrate, none more softly than 60 cm⁻¹. A prefactor goes with the barrier as given, and so holds the zero-point term. The rate at 1 bar is the rate once there times the chance that a molecule is there, in equilibrium with an ideal gas, and free energies have each gas at 1 bar. The film needn't last at these temperatures.", "search": "The cells have 492 such bonds. The potential searched 24 at random, and 24 more whose tops or products were their cell's lowest in a quicker look at the rest. At the random ones it found products that didn't last at 13, a saddle at 5, the molecule splitting at another bond first at 2, no path at 2, the molecule falling apart once it was put there at 1 and other bonds reacting too or instead at 1. Those counts aren't DFT's.", "summary_eV": {"the lowest top over the free gas": {"r²SCAN+rVV10": -0.28, "r²SCAN": 0.05, "rev-vdW-DF2": -0.25, "PBE0-D3(BJ)": -0.3, "note": "M and X stay bonded."}, "the barrier at the bond with the lowest top": {"r²SCAN+rVV10": 0.15, "r²SCAN": 0.14, "rev-vdW-DF2": 0.14, "PBE0-D3(BJ)": 0.18, "note": "M and X stay bonded."}, "a typical top over the free gas": {"r²SCAN+rVV10": 1.79, "r²SCAN": 2.14, "rev-vdW-DF2": 1.73, "PBE0-D3(BJ)": 1.66, "note": "It's over 3 bonds. The potential found a path of this reaction's own at only 6 of 24 random bonds. M and X stay bonded at 2 of them. A doubt at one of them: The path's own end is only 0.08 eV under its top, so the way on to the products' lowest form may pass higher."}, "a typical barrier": {"r²SCAN+rVV10": 1.58, "r²SCAN": 1.58, "rev-vdW-DF2": 1.51, "PBE0-D3(BJ)": 1.57, "note": "It's over 3 bonds. The potential found a path of this reaction's own at only 6 of 24 random bonds. M and X stay bonded at 2 of them. A doubt at one of them: The path's own end is only 0.08 eV under its top, so the way on to the products' lowest form may pass higher."}, "a typical energy of reaction": {"r²SCAN+rVV10": 0.66, "r²SCAN": 1.01, "rev-vdW-DF2": 0.67, "PBE0-D3(BJ)": 0.48, "note": "It's over 3 bonds. The potential found a path of this reaction's own at only 6 of 24 random bonds. M and X stay bonded at 2 of them."}}, "methods_agree_on": {"the sign of the lowest energy of reaction": true, "the sign of a typical energy of reaction": true, "the order of the bonds' tops": true, "the order of their energies of reaction": true}, "bonds": [{"cell": 1, "atoms_M_and_X": [7, 96], "chosen_for": "a low top", "outcome": "The path has one saddle. M and X stay bonded in the products.", "over_the_free_gas_and_the_bare_film_eV": {"before the top": {"r²SCAN+rVV10": -0.43, "r²SCAN": -0.09, "rev-vdW-DF2": -0.38, "PBE0-D3(BJ)": -0.47}, "top": {"r²SCAN+rVV10": -0.28, "r²SCAN": 0.05, "rev-vdW-DF2": -0.25, "PBE0-D3(BJ)": -0.3}, "products": {"r²SCAN+rVV10": -0.78, "r²SCAN": -0.45, "rev-vdW-DF2": -0.72, "PBE0-D3(BJ)": -0.87}}, "barrier_eV": {"r²SCAN+rVV10": 0.15, "r²SCAN": 0.14, "rev-vdW-DF2": 0.14, "PBE0-D3(BJ)": 0.18}, "r²SCAN+rVV10": {"zero-point_energies_to_add_eV": {"before the top": 0.05, "top": -0.01, "products": 0.15}, "top's_imaginary_wavenumber_with_the_rest_of_the_film_held_per_cm": 676, "bare_film": {"M's_neighbours_Å": "N 1.75, N 1.77, N 1.78, Si 2.26", "X's_neighbours_Å": "Si 1.72, Si 1.78, Si 1.79", "angles_at_X_from_M_degrees": [103, 113], "distances_Å": {"M–X": 1.78}, "Bader_charges": {"M": 2.72, "X": -2.29}, "gap_at_Γ_eV": {"r²SCAN+rVV10": 2.51, "PBE0-D3(BJ)": 3.99}}, "before the top": {"distances_Å": {"M–X": 1.79, "M–Y": 3.61, "Y–H": 1.3, "X–H": 2.11}, "Bader_charges": {"M": 2.71, "X": -2.28, "Y": -0.38, "H": 0.34}, "Y's_neighbours_Å": "H 1.30", "gap_at_Γ_eV": {"r²SCAN+rVV10": 2.48, "PBE0-D3(BJ)": 3.96}}, "top": {"distances_Å": {"M–X": 1.84, "M–Y": 3.2, "Y–H": 1.53, "X–H": 1.34}, "Bader_charges": {"M": 2.67, "X": -2.18, "Y": -0.61, "H": 0.44}, "gap_at_Γ_eV": {"r²SCAN+rVV10": 2.47, "PBE0-D3(BJ)": 3.95}}, "products": {"distances_Å": {"M–X": 2.05, "M–Y": 2.22, "Y–H": 2.33, "X–H": 1.04}, "Bader_charges": {"M": 2.64, "X": -2.02, "Y": -0.76, "H": 0.46}, "Y's_neighbours_Å": "Si 2.22", "gap_at_Γ_eV": {"r²SCAN+rVV10": 2.47, "PBE0-D3(BJ)": 3.94}}, "atoms_about_M_at_the_top_Å": "Si(M) 0.00 0.00 0.00; N -0.13 1.47 -0.92; N 1.65 -0.56 -0.24; N(X) -0.66 -0.38 1.67; Si -1.49 -1.00 -1.38; H(H) -0.21 0.77 2.18; H 0.28 2.34 -0.58; Si 0.02 1.10 -2.61; Si -2.46 -0.60 1.31; N -0.74 -0.45 -2.82; Si 2.23 -0.54 -1.90; Si 0.29 -1.63 2.48; N -2.83 1.02 0.72; Cl(Y) 0.63 2.04 2.39; N 1.89 -0.98 2.51; N 0.17 -3.15 1.62; H 0.18 3.70 0.56; H -0.73 0.40 4.05; H -0.54 2.76 4.85", "rates": {"25 °C": {"log10_prefactor_per_s": 13.5, "log10_rate_once_there_per_s": 11.0, "log10_rate_at_1_bar_per_s": 10.5, "its_range_over_the_methods": [4.9, 10.5], "free_energy_of_reaction_eV": -0.19}, "400 °C": {"log10_prefactor_per_s": 12.9, "log10_rate_once_there_per_s": 11.8, "log10_rate_at_1_bar_per_s": 7.8, "its_range_over_the_methods": [5.3, 8.0], "free_energy_of_reaction_eV": 0.4}, "900 °C": {"log10_prefactor_per_s": 12.8, "log10_rate_once_there_per_s": 12.1, "log10_rate_at_1_bar_per_s": 7.1, "its_range_over_the_methods": [5.6, 7.2], "free_energy_of_reaction_eV": 1.16}}}}, {"cell": 1, "atoms_M_and_X": [10, 61], "chosen_for": "a low top", "outcome": "The path has 2 saddles. M and X stay bonded in the products.", "over_the_free_gas_and_the_bare_film_eV": {"before the top": {"r²SCAN+rVV10": -0.43, "r²SCAN": -0.09, "rev-vdW-DF2": -0.38, "PBE0-D3(BJ)": -0.48}, "top": {"r²SCAN+rVV10": -0.17, "r²SCAN": 0.15, "rev-vdW-DF2": -0.12, "PBE0-D3(BJ)": -0.25}, "products": {"r²SCAN+rVV10": -0.38, "r²SCAN": -0.05, "rev-vdW-DF2": -0.29, "PBE0-D3(BJ)": -0.52}}, "barrier_eV": {"r²SCAN+rVV10": 0.26, "r²SCAN": 0.24, "rev-vdW-DF2": 0.27, "PBE0-D3(BJ)": 0.22}, "r²SCAN+rVV10": {"zero-point_energies_to_add_eV": {"before the top": 0.05, "top": 0.0, "products": 0.17}, "top's_imaginary_wavenumber_with_the_rest_of_the_film_held_per_cm": 226, "each_step's_start,_saddle_and_end_over_the_path's_start,_at_the_search's_settings,_eV": [[0.0, 0.26, 0.08], [0.08, 0.17, 0.07]], "bare_film": {"M's_neighbours_Å": "N 1.76, N 1.76, N 1.78, Si 2.37", "X's_neighbours_Å": "Si 1.76, Si 1.78, Si 1.83", "angles_at_X_from_M_degrees": [106, 117], "distances_Å": {"M–X": 1.76}, "Bader_charges": {"M": 2.43, "X": -2.28}, "gap_at_Γ_eV": {"r²SCAN+rVV10": 2.51, "PBE0-D3(BJ)": 3.99}}, "before the top": {"distances_Å": {"M–X": 1.76, "M–Y": 4.68, "Y–H": 1.3, "X–H": 4.14}, "Bader_charges": {"M": 2.45, "X": -2.28, "Y": -0.38, "H": 0.34}, "Y's_neighbours_Å": "H 1.30", "gap_at_Γ_eV": {"r²SCAN+rVV10": 2.48, "PBE0-D3(BJ)": 3.96}}, "top": {"distances_Å": {"M–X": 1.8, "M–Y": 3.5, "Y–H": 1.44, "X–H": 1.49}, "Bader_charges": {"M": 2.33, "X": -2.18, "Y": -0.55, "H": 0.42}, "gap_at_Γ_eV": {"r²SCAN+rVV10": 2.49, "PBE0-D3(BJ)": 3.96}}, "products": {"distances_Å": {"M–X": 2.01, "M–Y": 2.26, "Y–H": 2.19, "X–H": 1.03}, "Bader_charges": {"M": 2.46, "X": -2.02, "Y": -0.75, "H": 0.47}, "Y's_neighbours_Å": "Si 2.26", "gap_at_Γ_eV": {"r²SCAN+rVV10": 2.48, "PBE0-D3(BJ)": 3.96}}, "atoms_about_M_at_the_top_Å": "Si(M) 0.00 0.00 0.00; N 0.66 -1.19 -1.10; N -0.07 -0.79 1.58; N(X) 0.59 1.66 0.39; Si -1.96 0.33 -1.29; H(H) 2.01 1.29 0.70; Si -0.46 2.16 1.88; Si -1.00 -2.31 1.53; Si -0.11 -1.17 -2.71; Si 0.67 2.81 -1.02; Cl(Y) 3.33 0.72 0.80; N -2.05 2.57 1.34; N -0.84 3.61 -0.92; H 2.92 -1.73 2.14; N 2.21 3.56 -0.71; H 2.94 0.52 3.17; H 3.85 1.57 -1.51", "rates": {"25 °C": {"log10_prefactor_per_s": 13.2, "log10_rate_once_there_per_s": 8.9, "log10_rate_at_1_bar_per_s": 8.3, "its_range_over_the_methods": [3.0, 9.2], "free_energy_of_reaction_eV": 0.22}, "400 °C": {"log10_prefactor_per_s": 12.6, "log10_rate_once_there_per_s": 10.7, "log10_rate_at_1_bar_per_s": 6.7, "its_range_over_the_methods": [4.3, 7.3], "free_energy_of_reaction_eV": 0.82}, "900 °C": {"log10_prefactor_per_s": 12.5, "log10_rate_once_there_per_s": 11.4, "log10_rate_at_1_bar_per_s": 6.3, "its_range_over_the_methods": [4.9, 6.7], "free_energy_of_reaction_eV": 1.58}}}}, {"cell": 1, "atoms_M_and_X": [46, 100], "chosen_for": "being typical", "outcome": "The path has 2 saddles. The barrier counts from another minimum of the molecule's, which lies 0.12 eV under the path's start. With the rest of the film held, the reacting atoms have no unstable vibration at the top, so their softest stands in for it, and any rate is rougher. The products' lowest form is 0.29 eV under the path's own end. M and X stay bonded in the products.", "over_the_free_gas_and_the_bare_film_eV": {"before the top": {"r²SCAN+rVV10": -0.46, "r²SCAN": -0.12, "rev-vdW-DF2": -0.43, "PBE0-D3(BJ)": -0.5}, "top": {"r²SCAN+rVV10": 1.29, "r²SCAN": 1.63, "rev-vdW-DF2": 1.21, "PBE0-D3(BJ)": 1.17}, "products": {"r²SCAN+rVV10": 0.92, "r²SCAN": 1.26, "rev-vdW-DF2": 0.87, "PBE0-D3(BJ)": 0.79}}, "barrier_eV": {"r²SCAN+rVV10": 1.75, "r²SCAN": 1.75, "rev-vdW-DF2": 1.64, "PBE0-D3(BJ)": 1.67}, "r²SCAN+rVV10": {"zero-point_energies_to_add_eV": {"before the top": 0.06, "top": 0.13, "products": 0.16}, "each_step's_start,_saddle_and_end_over_the_path's_start,_at_the_search's_settings,_eV": [[0.0, 0.3, 0.27], [0.27, 1.65, 1.57]], "bare_film": {"M's_neighbours_Å": "H 1.48, N 1.73, N 1.77, Si 2.26", "X's_neighbours_Å": "Si 1.73, Si 1.75, Si 1.75", "angles_at_X_from_M_degrees": [108, 127], "distances_Å": {"M–X": 1.73}, "Bader_charges": {"M": 1.97, "X": -2.33}, "gap_at_Γ_eV": {"r²SCAN+rVV10": 2.51, "PBE0-D3(BJ)": 3.99}}, "before the top": {"distances_Å": {"M–X": 1.73, "M–Y": 3.75, "Y–H": 1.33, "X–H": 4.16}, "Bader_charges": {"M": 1.91, "X": -2.32, "Y": -0.42, "H": 0.36}, "Y's_neighbours_Å": "H 1.33", "gap_at_Γ_eV": {"r²SCAN+rVV10": 2.49, "PBE0-D3(BJ)": 3.97}}, "top": {"distances_Å": {"M–X": 1.98, "M–Y": 2.42, "Y–H": 2.02, "X–H": 1.04}, "Bader_charges": {"M": 2.19, "X": -2.06, "Y": -0.71, "H": 0.48}, "gap_at_Γ_eV": {"r²SCAN+rVV10": 2.54, "PBE0-D3(BJ)": 4.0}}, "products": {"distances_Å": {"M–X": 2.06, "M–Y": 2.15, "Y–H": 3.71, "X–H": 1.03}, "Bader_charges": {"M": 2.3, "X": -1.96, "Y": -0.76, "H": 0.4}, "Y's_neighbours_Å": "Si 2.15", "gap_at_Γ_eV": {"r²SCAN+rVV10": 2.46, "PBE0-D3(BJ)": 3.91}}, "atoms_about_M_at_the_top_Å": "Si(M) 0.00 0.00 0.00; H -1.37 0.02 -0.61; N 0.41 -1.64 -0.64; N(X) 1.86 0.58 0.37; Si -1.01 -0.30 2.00; H(H) 1.76 1.45 -0.19; Cl(Y) 0.24 1.93 -1.44; Si 0.61 -1.34 -2.33; Si 2.93 -0.39 -0.72; N -0.39 -0.27 -3.18; N 2.22 -0.67 -2.28; H -0.34 3.40 0.32; Si 2.49 1.43 1.89; H 3.11 -1.63 0.03; N 2.09 3.06 1.48; N 4.34 0.57 -0.92; N 4.17 1.10 1.85", "rates": {"25 °C": {"log10_prefactor_per_s": 10.8, "log10_rate_once_there_per_s": -18.8, "log10_rate_at_1_bar_per_s": -19.2, "its_range_over_the_methods": [-24.6, -17.6], "free_energy_of_reaction_eV": 1.52}, "400 °C": {"log10_prefactor_per_s": 11.5, "log10_rate_once_there_per_s": -1.6, "log10_rate_at_1_bar_per_s": -5.7, "its_range_over_the_methods": [-8.3, -4.9], "free_energy_of_reaction_eV": 2.12}, "900 °C": {"log10_prefactor_per_s": 11.6, "log10_rate_once_there_per_s": 4.1, "log10_rate_at_1_bar_per_s": -1.1, "its_range_over_the_methods": [-2.6, -0.6], "free_energy_of_reaction_eV": 2.89}}}, "doubts": ["Some of these results are doubtful; see the notes after them."], "notes_on_the_results": {"doubts": ["The path's own end is only 0.08 eV under its top, so the way on to the products' lowest form may pass higher."]}}, {"cell": 1, "atoms_M_and_X": [48, 53], "chosen_for": "being typical", "outcome": "The path has one saddle. M and X stay bonded in the products.", "over_the_free_gas_and_the_bare_film_eV": {"before the top": {"r²SCAN+rVV10": -0.08, "r²SCAN": 0.26, "rev-vdW-DF2": -0.01, "PBE0-D3(BJ)": -0.21}, "top": {"r²SCAN+rVV10": 2.25, "r²SCAN": 2.57, "rev-vdW-DF2": 2.23, "PBE0-D3(BJ)": 2.04}, "products": {"r²SCAN+rVV10": 0.96, "r²SCAN": 1.29, "rev-vdW-DF2": 0.95, "PBE0-D3(BJ)": 0.76}}, "barrier_eV": {"r²SCAN+rVV10": 2.33, "r²SCAN": 2.32, "rev-vdW-DF2": 2.24, "PBE0-D3(BJ)": 2.25}, "r²SCAN+rVV10": {"zero-point_energies_to_add_eV": {"before the top": 0.06, "top": 0.0, "products": 0.17}, "top's_imaginary_wavenumber_with_the_rest_of_the_film_held_per_cm": 936, "bare_film": {"M's_neighbours_Å": "N 1.71, N 1.73, N 1.74, N 1.75", "X's_neighbours_Å": "Si 1.71, Si 1.76, Si 1.80", "angles_at_X_from_M_degrees": [105, 117], "distances_Å": {"M–X": 1.71}, "Bader_charges": {"M": 3.08, "X": -2.31}, "gap_at_Γ_eV": {"r²SCAN+rVV10": 2.51, "PBE0-D3(BJ)": 3.99}}, "before the top": {"distances_Å": {"M–X": 1.72, "M–Y": 3.93, "Y–H": 1.32, "X–H": 3.47}, "Bader_charges": {"M": 3.08, "X": -2.31, "Y": -0.42, "H": 0.36}, "Y's_neighbours_Å": "H 1.32", "gap_at_Γ_eV": {"r²SCAN+rVV10": 2.49, "PBE0-D3(BJ)": 3.97}}, "top": {"distances_Å": {"M–X": 1.76, "M–Y": 2.69, "Y–H": 1.5, "X–H": 1.47}, "Bader_charges": {"M": 3.08, "X": -2.18, "Y": -0.55, "H": 0.4}, "gap_at_Γ_eV": {"r²SCAN+rVV10": 2.46, "PBE0-D3(BJ)": 3.93}}, "products": {"distances_Å": {"M–X": 1.84, "M–Y": 2.27, "Y–H": 2.63, "X–H": 1.04}, "Bader_charges": {"M": 3.05, "X": -2.02, "Y": -0.75, "H": 0.46}, "Y's_neighbours_Å": "Si 2.27", "gap_at_Γ_eV": {"r²SCAN+rVV10": 2.47, "PBE0-D3(BJ)": 3.93}}, "atoms_about_M_at_the_top_Å": "Si(M) 0.00 0.00 0.00; N 0.36 -1.64 -0.39; N -1.29 0.34 1.10; N 1.23 0.51 1.12; N(X) -0.03 1.22 -1.27; H(H) -1.31 0.53 -1.46; Si -0.02 0.74 2.30; Cl(Y) -1.96 -0.81 -1.66; Si 1.63 -1.61 -1.60; H -0.50 2.64 0.85; Si 0.38 2.79 -0.31; Si 2.72 -0.35 1.06; Si 0.19 0.79 -3.01; N 1.22 -0.65 -3.06; H -3.11 -1.57 0.72; N -1.46 1.19 -3.59; H -3.61 1.47 -1.19; H -1.41 2.22 -3.52; H -4.24 -0.94 -0.97; H -1.87 -1.61 -3.94; Si -4.49 0.36 -1.63", "rates": {"25 °C": {"log10_prefactor_per_s": 13.1, "log10_rate_once_there_per_s": -26.2, "log10_rate_at_1_bar_per_s": -32.9, "its_range_over_the_methods": [-38.3, -29.4], "free_energy_of_reaction_eV": 1.58}, "400 °C": {"log10_prefactor_per_s": 12.6, "log10_rate_once_there_per_s": -4.8, "log10_rate_at_1_bar_per_s": -11.8, "its_range_over_the_methods": [-14.2, -10.2], "free_energy_of_reaction_eV": 2.19}, "900 °C": {"log10_prefactor_per_s": 12.5, "log10_rate_once_there_per_s": 2.5, "log10_rate_at_1_bar_per_s": -4.5, "its_range_over_the_methods": [-5.8, -3.6], "free_energy_of_reaction_eV": 2.98}}}}, {"cell": 3, "atoms_M_and_X": [4, 57], "chosen_for": "being typical", "outcome": "The path has 2 saddles.", "over_the_free_gas_and_the_bare_film_eV": {"before the top": {"r²SCAN+rVV10": 1.16, "r²SCAN": 1.53, "rev-vdW-DF2": 1.12, "PBE0-D3(BJ)": 0.99}, "top": {"r²SCAN+rVV10": 1.83, "r²SCAN": 2.21, "rev-vdW-DF2": 1.75, "PBE0-D3(BJ)": 1.76}, "products": {"r²SCAN+rVV10": 0.11, "r²SCAN": 0.47, "rev-vdW-DF2": 0.19, "PBE0-D3(BJ)": -0.1}}, "barrier_eV": {"r²SCAN+rVV10": 0.67, "r²SCAN": 0.69, "rev-vdW-DF2": 0.64, "PBE0-D3(BJ)": 0.77}, "r²SCAN+rVV10": {"zero-point_energies_to_add_eV": {"before the top": 0.08, "top": 0.0, "products": 0.16}, "top's_imaginary_wavenumber_with_the_rest_of_the_film_held_per_cm": 1087, "each_step's_start,_saddle_and_end_over_the_path's_start,_at_the_search's_settings,_eV": [[0.0, 0.68, 0.18], [0.18, 0.33, -1.03]], "bare_film": {"M's_neighbours_Å": "H 1.48, N 1.72, N 1.72, N 1.75", "X's_neighbours_Å": "Si 1.75, Si 1.75, Si 1.81", "angles_at_X_from_M_degrees": [108, 133], "distances_Å": {"M–X": 1.75}, "Bader_charges": {"M": 2.99, "X": -2.3}, "gap_at_Γ_eV": {"r²SCAN+rVV10": 2.65, "PBE0-D3(BJ)": 4.08}}, "before the top": {"distances_Å": {"M–X": 1.75, "M–Y": 3.42, "Y–H": 1.29, "X–H": 2.9}, "Bader_charges": {"M": 3.0, "X": -2.3, "Y": -0.32, "H": 0.3}, "Y's_neighbours_Å": "H 1.29", "gap_at_Γ_eV": {"r²SCAN+rVV10": 2.63, "PBE0-D3(BJ)": 4.05}}, "top": {"distances_Å": {"M–X": 1.83, "M–Y": 3.06, "Y–H": 1.59, "X–H": 1.37}, "Bader_charges": {"M": 2.97, "X": -2.1, "Y": -0.59, "H": 0.41}, "gap_at_Γ_eV": {"r²SCAN+rVV10": 2.61, "PBE0-D3(BJ)": 4.05}}, "products": {"distances_Å": {"M–X": 3.31, "M–Y": 2.03, "Y–H": 2.66, "X–H": 1.01}, "Bader_charges": {"M": 2.95, "X": -1.95, "Y": -0.77, "H": 0.41}, "Y's_neighbours_Å": "Si 2.03", "gap_at_Γ_eV": {"r²SCAN+rVV10": 2.63, "PBE0-D3(BJ)": 4.06}}, "atoms_about_M_at_the_top_Å": "Si(M) 0.00 0.00 0.00; H -1.07 0.61 -0.78; N -0.69 -1.48 0.46; N 0.42 0.97 1.34; N(X) 1.52 -0.16 -1.01; H(H) 1.08 0.91 -1.74; Si -1.20 -2.50 -0.87; Si 1.20 2.46 0.97; Si -0.30 0.75 2.86; Si 1.38 -1.35 -2.33; H 2.29 2.02 0.10; Cl(Y) -0.03 1.72 -2.53; N 0.32 -2.63 -1.76; Si 3.23 -0.79 -0.14; H 2.61 -2.07 0.31; N 0.80 -0.69 -3.80; N 3.02 -1.89 -2.79; H 3.77 2.04 -2.06; Si 1.60 0.62 -4.74; N 1.02 4.42 -2.28; N 2.19 2.24 -4.20", "rates": {"25 °C": {"log10_prefactor_per_s": 14.0, "log10_rate_once_there_per_s": 2.6, "log10_rate_at_1_bar_per_s": -25.8, "its_range_over_the_methods": [-32.3, -24.5], "free_energy_of_reaction_eV": 0.71}, "400 °C": {"log10_prefactor_per_s": 13.3, "log10_rate_once_there_per_s": 8.3, "log10_rate_at_1_bar_per_s": -8.6, "its_range_over_the_methods": [-11.5, -8.0], "free_energy_of_reaction_eV": 1.29}, "900 °C": {"log10_prefactor_per_s": 13.1, "log10_rate_once_there_per_s": 10.2, "log10_rate_at_1_bar_per_s": -2.6, "its_range_over_the_methods": [-4.3, -2.3], "free_energy_of_reaction_eV": 2.05}}}}, {"cell": 3, "atoms_M_and_X": [47, 65], "chosen_for": "low products", "outcome": "The path has 2 saddles. The products' lowest form is 1.50 eV under the path's own end. M and X are still bonded at the path's end, so any barrier to their parting isn't included.", "over_the_free_gas_and_the_bare_film_eV": {"before the top": {"r²SCAN+rVV10": -0.38, "r²SCAN": -0.07, "rev-vdW-DF2": -0.37, "PBE0-D3(BJ)": -0.43}, "top": {"r²SCAN+rVV10": 0.57, "r²SCAN": 0.88, "rev-vdW-DF2": 0.58, "PBE0-D3(BJ)": 0.44}, "products": {"r²SCAN+rVV10": -0.97, "r²SCAN": -0.65, "rev-vdW-DF2": -0.81, "PBE0-D3(BJ)": -1.14}}, "barrier_eV": {"r²SCAN+rVV10": 0.95, "r²SCAN": 0.95, "rev-vdW-DF2": 0.95, "PBE0-D3(BJ)": 0.87}, "r²SCAN+rVV10": {"zero-point_energies_to_add_eV": {"before the top": 0.05, "top": 0.15, "products": 0.16}, "top's_imaginary_wavenumber_with_the_rest_of_the_film_held_per_cm": 45, "each_step's_start,_saddle_and_end_over_the_path's_start,_at_the_search's_settings,_eV": [[0.0, 0.14, 0.07], [0.07, 0.98, 0.95]], "bare_film": {"M's_neighbours_Å": "H 1.49, N 1.76, N 1.81, Si 2.30", "X's_neighbours_Å": "Si 1.75, Si 1.76, Si 1.76", "angles_at_X_from_M_degrees": [119, 125], "distances_Å": {"M–X": 1.76}, "Bader_charges": {"M": 2.19, "X": -2.31}, "gap_at_Γ_eV": {"r²SCAN+rVV10": 2.65, "PBE0-D3(BJ)": 4.08}}, "before the top": {"distances_Å": {"M–X": 1.79, "M–Y": 3.74, "Y–H": 1.31, "X–H": 1.99}, "Bader_charges": {"M": 2.27, "X": -2.29, "Y": -0.39, "H": 0.34}, "Y's_neighbours_Å": "H 1.31", "gap_at_Γ_eV": {"r²SCAN+rVV10": 2.66, "PBE0-D3(BJ)": 4.09}}, "top": {"distances_Å": {"M–X": 1.93, "M–Y": 2.49, "Y–H": 2.45, "X–H": 1.04}, "Bader_charges": {"M": 2.42, "X": -2.02, "Y": -0.75, "H": 0.47}, "gap_at_Γ_eV": {"r²SCAN+rVV10": 2.63, "PBE0-D3(BJ)": 4.06}}, "products": {"distances_Å": {"M–X": 2.37, "M–Y": 2.13, "Y–H": 2.57, "X–H": 1.03}, "Bader_charges": {"M": 2.1, "X": -1.98, "Y": -0.77, "H": 0.46}, "Y's_neighbours_Å": "Si 2.13", "gap_at_Γ_eV": {"r²SCAN+rVV10": 2.75, "PBE0-D3(BJ)": 4.18}}, "atoms_about_M_at_the_top_Å": "Si(M) 0.00 0.00 0.00; H 0.26 -1.43 -0.29; N -1.52 0.67 -0.65; N(X) 1.18 0.60 1.41; H(H) 1.39 -0.36 1.74; Si 1.19 0.16 -1.98; Cl(Y) -0.84 -1.34 1.92; Si -1.81 -0.13 -2.18; N -0.20 -0.64 -2.76; Si 2.82 1.31 0.91; Si 0.51 1.32 3.01; H -0.76 0.67 3.29; N 2.50 2.97 0.85; N 0.21 2.97 2.67; N 3.73 -1.61 0.50; N 3.80 0.58 2.12; H -2.62 -2.46 2.59; N -3.57 -2.46 2.20", "rates": {"25 °C": {"log10_prefactor_per_s": 10.3, "log10_rate_once_there_per_s": -5.9, "log10_rate_at_1_bar_per_s": -7.2, "its_range_over_the_methods": [-12.4, -5.0], "free_energy_of_reaction_eV": -0.37}, "400 °C": {"log10_prefactor_per_s": 11.0, "log10_rate_once_there_per_s": 3.9, "log10_rate_at_1_bar_per_s": -0.6, "its_range_over_the_methods": [-2.9, 0.4], "free_energy_of_reaction_eV": 0.22}, "900 °C": {"log10_prefactor_per_s": 11.2, "log10_rate_once_there_per_s": 7.1, "log10_rate_at_1_bar_per_s": 1.8, "its_range_over_the_methods": [0.5, 2.3], "free_energy_of_reaction_eV": 0.97}}}, "doubts": ["Some of these results are doubtful; see the notes after them."], "notes_on_the_results": {"doubts": ["The path's own end is only 0.03 eV under its top, so the way on to the products' lowest form may pass higher."]}}, {"cell": 3, "atoms_M_and_X": [51, 65], "chosen_for": "a low top", "no_result": "r²SCAN+rVV10 gave no result here. The products fell back."}], "run_times": ["r²SCAN+rVV10 relaxation of the film alone, in VASP, 3 runs (124 atoms): 217 to 286 s each on 16 vCPUs (AMD EPYC, Intel Xeon).", "a search for the reaction's paths with the learned potential PET-MAD and D3(BJ), 3 runs (126 atoms): 8,222 to 9,938 s each on 8 vCPUs (AMD EPYC).", "r²SCAN+rVV10 search for the saddle and its two sides, in VASP, with the learned potential PET-MAD choosing the steps, 7 runs (126 atoms): 998 to 15,124 s each on 16 vCPUs (AMD EPYC, Intel Xeon).", "r²SCAN+rVV10 relaxation of the products, in VASP, with the learned potential PET-MAD choosing the steps, 7 runs (126 atoms): 223 to 527 s each on 16 vCPUs (AMD EPYC, Intel Xeon).", "single points in r²SCAN+rVV10, then rev-vdW-DF2, then r²SCAN, then PBE0-D3(BJ), in VASP, 21 runs (2 to 126 atoms): 176 to 1,748 s each on 16 vCPUs (AMD EPYC, Intel Xeon).", "r²SCAN+rVV10 vibrations of the reacting atoms, by finite differences, in VASP, 24 runs (124 to 126 atoms): 608 to 2,095 s each on 16 vCPUs (AMD EPYC, Intel Xeon).", "r²SCAN+rVV10 single points with no spin, opposed spins and as a triplet, in VASP, 12 runs (126 atoms): 387 to 739 s each on 16 vCPUs (AMD EPYC, Intel Xeon).", "r²SCAN+rVV10 relaxation of the film once the gas is taken out, in VASP, with the learned potential PET-MAD choosing the steps, 6 runs (124 atoms): 199 to 336 s each on 16 vCPUs (AMD EPYC, Intel Xeon).", "r²SCAN+rVV10 relaxation and vibrations of the free gas, in VASP (2 atoms): 303 s on 16 vCPUs (Intel Xeon)."]}